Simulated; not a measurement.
{"conductor": "NiSi (MnP type)", "space_group": "Pnma (62)", "shape": "a free-standing (010) film", "atoms_in_the_bare_cut's_repeat": "Ni14Si14", "cover_on_the_upper_face": "F", "nominal_thickness_nm_at_r²SCAN's_lattice": 1.17, "series": ["The (010) films of NiSi (MnP type), with F on the upper face", "Covers on the 1.17 nm (010) film of NiSi (MnP type)"], "about": "The ballistic conductance counts the channels that are open along the current, with the atoms at rest. It's the most that this perfect periodic structure could pass, with ideal contacts, and isn't a resistivity: a real line conducts far less once it's longer than a mean free path, and roughness can scatter its surface's states most.", "method": "Plane-wave PAW DFT in VASP, in r²SCAN, PBEsol and RPBE, at 450 eV, with the datasets F, Si and Ni, about 13 Å of vacuum and no dipole correction. The structure is r²SCAN's, and in PBEsol and RPBE it's scaled evenly to that method's own bulk volume, without being relaxed again. The self-consistent run, which gives the work function, has a Gaussian smearing of 0.06 eV, and k-points that span 60 Å or more. In its fixed potential we took the bands and their slopes at 162 k-points in r²SCAN. Our own script then continued each level linearly across its cell of that mesh, found the chemical potential at 300 K, and averaged the number of open channels over the electrons' energies. The bulk's values are calculated likewise, along the same direction. The nominal thickness is that of a layer that holds the conductor's atoms at the bulk's mean volume for an atom. The adsorption energy is over the bare film and half of a molecule of F2, at 0 K and with no zero-point energy, so a negative one binds. 1 fΩ m² is 10⁻¹⁵ Ω m², and one quantum is 77.5 µS.", "structure_found_by": "It's a flat cut through the crystal. It keeps r²SCAN's bulk lattice along its plane, in the shortest repeat. PBEsol relaxed all its atoms, both as cut and from a shaken start with no symmetry. The shaken one ended no lower, to within 9 meV, so r²SCAN then relaxed the other. Longer repeats and other packings weren't searched, so it needn't be the lowest form, and a real film might reconstruct or break up. One F atom in each repeat was then set on the upper face at 6 places in turn, and the whole film was shaken and relaxed in PBEsol. Those ended up to 1.69 eV apart, and r²SCAN relaxed the lowest, in any symmetry that it nearly had and that cost it no energy. Other coverages, other orders and starts beneath the face weren't tried. The cover has one atom in each repeat of the bare film, or 3.5 per nm². It's perfectly ordered, so it changes the bands but scatters nothing. Its atoms lie 5.1 Å apart, in rows that are 5.6 Å apart and run at 0° to [100] and 90° to [001]. r²SCAN's relaxation has 0.1 eV of smearing, and k-points that span 40 Å or more. With those it also tried a start with parallel moments and one with mixed signs. No moment of 0.1 μB stayed that lowers the cell by 3 meV, so the final runs start with no spin.", "tests": "Our sums gave free electrons' exact conductance within 1% in one, two and three dimensions, but they can miscount at a node or a small gap, usually upwards, unless the mesh there is very fine. Several metals' bulk conductances are within about 1% of those that a second code, our DFT code, gave by another method, and CoSi's and CuAl2's within 3%. A finer mesh moved most tested bulks' by at most about 1%. In seven films, of Cu, Ru, Mo, NiAl, MoP, CoSi and NbAs, a cutoff of 600 eV, 5 Å more vacuum, denser k-points or a finer mesh for the bands moved r²SCAN's conductance by at most 1.1%, its excess energy by 0.4% and its work function by 0.03 eV (0.7%). ", "lab_check": "The conductance hasn't been checked against measurements. The work functions missed our check, on 24 clean faces of ten elements, in films of 1.5 nm or more, against Derry, Kern and Worth's recommended values (as arXiv:1902.07811 quotes them). On average r²SCAN's were 0.28 eV (5.9%) off, PBEsol's 0.20 eV (4.2%) and RPBE's 0.41 eV (8.7%), mostly too low, where our mark was 5%. Their changes between faces were 38 to 43% off, against a mark of 35%, though about 89% had the right sign.", "results": {"r²SCAN": {"ballistic_conductance_along": {"[100]": {"in_quanta_of_2e2_over_h_per_nm_of_width": 7.83, "per_area_of_the_cross_section_per_fOhm_m2": 0.52, "the_bulk's_per_fOhm_m2": 0.647, "over_the_bulk's": 0.803, "over_the_bare_film's": 0.87, "quanta_with_the_chemical_potential_shifted_by_eV": {"-0.2": 7.07, "-0.1": 7.69, "+0.1": 8.9, "+0.2": 8.52}, "conductivity_over_the_bulk's_if_all_states_had_one_lifetime": 0.538}, "[001]": {"in_quanta_of_2e2_over_h_per_nm_of_width": 6.1, "per_area_of_the_cross_section_per_fOhm_m2": 0.405, "the_bulk's_per_fOhm_m2": 0.502, "over_the_bulk's": 0.806, "over_the_bare_film's": 0.908, "quanta_with_the_chemical_potential_shifted_by_eV": {"-0.2": 5.64, "-0.1": 6.14, "+0.1": 6.36, "+0.2": 5.38}, "conductivity_over_the_bulk's_if_all_states_had_one_lifetime": 0.474}}, "density_of_states_at_the_chemical_potential_per_eV_and_atom_of_the_conductor": 0.305, "the_bulk's_density_of_states": 0.248, "mean_of_the_two_faces'_work_functions_eV": 5.09, "adsorption_energy_eV_per_atom": -4.46}, "PBEsol": {"lengths_scaled_by": 0.9976, "ballistic_conductance_along": {"[100]": {"in_quanta_of_2e2_over_h_per_nm_of_width": 7.87, "per_area_of_the_cross_section_per_fOhm_m2": 0.523, "the_bulk's_per_fOhm_m2": 0.654, "over_the_bulk's": 0.8, "over_the_bare_film's": 0.872, "quanta_with_the_chemical_potential_shifted_by_eV": {"-0.2": 7.14, "-0.1": 7.75, "+0.1": 8.98, "+0.2": 8.57}, "conductivity_over_the_bulk's_if_all_states_had_one_lifetime": 0.535}, "[001]": {"in_quanta_of_2e2_over_h_per_nm_of_width": 6.25, "per_area_of_the_cross_section_per_fOhm_m2": 0.415, "the_bulk's_per_fOhm_m2": 0.511, "over_the_bulk's": 0.812, "over_the_bare_film's": 0.909, "quanta_with_the_chemical_potential_shifted_by_eV": {"-0.2": 5.72, "-0.1": 6.15, "+0.1": 6.34, "+0.2": 5.55}, "conductivity_over_the_bulk's_if_all_states_had_one_lifetime": 0.479}}, "density_of_states_at_the_chemical_potential_per_eV_and_atom_of_the_conductor": 0.324, "the_bulk's_density_of_states": 0.258, "mean_of_the_two_faces'_work_functions_eV": 5.08, "adsorption_energy_eV_per_atom": -4.22}, "RPBE": {"lengths_scaled_by": 1.0158, "ballistic_conductance_along": {"[100]": {"in_quanta_of_2e2_over_h_per_nm_of_width": 7.66, "per_area_of_the_cross_section_per_fOhm_m2": 0.5, "the_bulk's_per_fOhm_m2": 0.637, "over_the_bulk's": 0.785, "over_the_bare_film's": 0.857, "quanta_with_the_chemical_potential_shifted_by_eV": {"-0.2": 6.91, "-0.1": 7.52, "+0.1": 8.8, "+0.2": 8.29}, "conductivity_over_the_bulk's_if_all_states_had_one_lifetime": 0.518}, "[001]": {"in_quanta_of_2e2_over_h_per_nm_of_width": 6.14, "per_area_of_the_cross_section_per_fOhm_m2": 0.401, "the_bulk's_per_fOhm_m2": 0.49, "over_the_bulk's": 0.819, "over_the_bare_film's": 0.903, "quanta_with_the_chemical_potential_shifted_by_eV": {"-0.2": 5.78, "-0.1": 5.98, "+0.1": 6.14, "+0.2": 5.28}, "conductivity_over_the_bulk's_if_all_states_had_one_lifetime": 0.509}}, "density_of_states_at_the_chemical_potential_per_eV_and_atom_of_the_conductor": 0.339, "the_bulk's_density_of_states": 0.276, "mean_of_the_two_faces'_work_functions_eV": 4.9, "adsorption_energy_eV_per_atom": -4.04}}, "agreement_on_the_conductance_per_area": {"[100]": {"range_across_methods_as_percent_of_their_mean": 4, "it_is": "below the bulk's in every method"}, "[001]": {"range_across_methods_as_percent_of_their_mean": 3, "it_is": "below the bulk's in every method"}}, "inside_the_film": {"about": "In r²SCAN. The shares of the conductance along [100] weigh each state by its projections on the atoms' spheres, which favour d orbitals.", "layers": 7, "spacings_of_the_top_layers_in_the_bulk_and_here_A": [[1.669, 1.518], [1.669, 1.656], [1.669, 1.655]], "the_cover": {"atoms_per_nm2": 3.5, "height_over_the_conductor's_highest_atom_A": 1.47, "bonds_within_1.25_times_its_shortest_A": {"Si": [1.62]}, "percent_of_the_conductance": 0.4}, "percent_of_the_conductance_by_layer_from_the_top": [["Ni2Si2", 16.1], ["Ni2Si2", 12.9], ["Ni2Si2", 12.7], ["Ni2Si2", 12.8], ["Ni2Si2", 12.7], ["Ni2Si2", 13.9], ["Ni2Si2", 18.7]]}, "structure_in_r²SCAN": {"repeat_A": [[5.1166, 0.0, 0.0], [0.0, 5.5713, 0.0]], "currents'_directions": {"[100]": [1.0, 0.0, 0.0], "[001]": [0.0, -1.0, 0.0]}, "atoms_A": [["Si", 3.466, -2.437, 7.529], ["Si", 0.905, -0.417, 7.528], ["Ni", 2.635, 1.022, 7.601], ["Ni", 0.079, -3.874, 7.6], ["Si", 4.196, 0.43, 9.127], ["Si", 1.638, -3.283, 9.132], ["Ni", 5.091, -1.755, 9.141], ["Ni", 2.533, -1.099, 9.138], ["Si", 3.482, -2.371, 10.781], ["Si", 0.924, -0.482, 10.781], ["Ni", 2.612, 1.019, 10.823], ["Ni", 0.052, -3.87, 10.824], ["Si", 4.212, 0.413, 12.46], ["Si", 1.653, -3.263, 12.458], ["Ni", 5.077, -1.764, 12.444], ["Ni", 2.522, -1.088, 12.44], ["Si", 3.481, -2.346, 14.125], ["Si", 0.929, -0.49, 14.102], ["Ni", 2.607, 1.017, 14.096], ["Ni", 0.049, -3.87, 14.098], ["Si", 4.213, 0.372, 15.745], ["Si", 1.642, -3.242, 15.734], ["Ni", 5.092, -1.744, 15.759], ["Ni", 2.505, -1.09, 15.806], ["Si", 3.495, -2.474, 17.295], ["Si", 0.927, -0.418, 17.427], ["Ni", 2.649, 1.03, 17.21], ["Ni", 0.09, -3.892, 17.185], ["F", 0.75, 4.498, 18.898]]}, "run_times": ["r²SCAN relaxation of a bulk crystal, in VASP, 2 runs (8 atoms): 88 to 351 s each on 16 vCPUs (AMD EPYC).", "r²SCAN bands of a bulk crystal, in VASP (8 atoms): 718 s on 32 vCPUs (AMD EPYC).", "PBEsol relaxation of a bulk crystal, in VASP, which ended unfinished (8 atoms): 273 s on 16 vCPUs (AMD EPYC).", "PBEsol relaxation of a bulk crystal, in VASP (8 atoms): 122 s on 16 vCPUs (AMD EPYC).", "PBEsol bands of a bulk crystal, in VASP (8 atoms): 364 s on 32 vCPUs (AMD EPYC).", "RPBE relaxation of a bulk crystal, in VASP, which ended unfinished (8 atoms): 314 s on 16 vCPUs (AMD EPYC).", "RPBE relaxation of a bulk crystal, in VASP (8 atoms): 87 s on 16 vCPUs (AMD EPYC).", "RPBE bands of a bulk crystal, in VASP (8 atoms): 421 s on 32 vCPUs (AMD EPYC).", "PBEsol relaxation of a film, in VASP, 9 runs (28 to 29 atoms): 259 to 3,267 s each on 32 vCPUs (AMD EPYC, Intel Xeon).", "r²SCAN relaxation of a film, in VASP, 2 runs (28 to 29 atoms): 630 to 1,198 s each on 32 vCPUs (AMD EPYC, Intel Xeon).", "r²SCAN single point of a film, in VASP, 5 runs (28 to 29 atoms): 1,008 to 2,322 s each on 32 vCPUs (AMD EPYC, Intel Xeon).", "r²SCAN bands of a film, in VASP, 2 runs (28 to 29 atoms): 1,847 to 3,322 s each on 32 vCPUs (Intel Xeon).", "r²SCAN single point of a bulk crystal, in VASP (8 atoms): 231 s on 16 vCPUs (AMD EPYC).", "PBEsol bands of a film, in VASP, 2 runs (28 to 29 atoms): 758 to 2,917 s each on 32 vCPUs (AMD EPYC, Intel Xeon).", "PBEsol single point of a bulk crystal, in VASP (8 atoms): 307 s on 16 vCPUs (AMD EPYC).", "RPBE bands of a film, in VASP, 2 runs (28 to 29 atoms): 1,092 to 3,459 s each on 32 vCPUs (AMD EPYC, Intel Xeon).", "RPBE single point of a bulk crystal, in VASP (8 atoms): 152 s on 16 vCPUs (AMD EPYC).", "PBEsol relaxation of a film, in VASP, which ended unfinished, 2 runs (29 atoms): 3,219 to 3,905 s each on 32 vCPUs (AMD EPYC, Intel Xeon).", "r²SCAN relaxation of a molecule, in VASP, 2 runs (2 atoms): 22 to 31 s each on 16 vCPUs (AMD EPYC).", "r²SCAN single point of a molecule, in VASP (2 atoms): 42 s on 16 vCPUs (AMD EPYC).", "PBEsol single point of a film, in VASP (28 atoms): 309 s on 32 vCPUs (AMD EPYC).", "PBEsol relaxation of a molecule, in VASP, 2 runs (2 atoms): 6 to 47 s each on 16 vCPUs (AMD EPYC).", "PBEsol single point of a molecule, in VASP (2 atoms): 12 s on 16 vCPUs (AMD EPYC).", "RPBE single point of a film, in VASP (28 atoms): 520 s on 32 vCPUs (AMD EPYC).", "RPBE relaxation of a molecule, in VASP, 2 runs (2 atoms): 8 to 17 s each on 16 vCPUs (AMD EPYC).", "RPBE single point of a molecule, in VASP (2 atoms): 12 s on 16 vCPUs (AMD EPYC)."]}